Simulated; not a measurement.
{"formula": "K7SrLu2B15O30", "space_group": "R32", "property": "band gap under pressure", "method": {"name": "r²SCAN, from cells of slightly less and more volume with the shape and atoms relaxed, at 0 K", "program": "dft", "known_error": "In our tests of r²SCAN on nine mostly stiff crystals without moments, the gap's dE/d ln V was on average 1.0 eV from the measured one and its dE/dP 7 meV per GPa, though a soft crystal's error per GPa can be many times that."}, "notes": ["The remaining notes are on the crystal's structure and ground state.", "The gap in r²SCAN is typically 20 to 30% too narrow, by our tests."], "caution": "Some of these results are doubtful; see the notes after them.", "values": {"gap_slope_with_pressure_meV_per_GPa": 12.3, "gap_slope_with_log_volume_eV": -0.65, "least_direct_gap_slope_with_log_volume_eV": -0.57, "hydrostatic_bulk_modulus_GPa": 52.7}, "structure": {"cell": {"a": 13.036, "c": 15.299}, "sites": [["K", "3a", 0, 0, 0], ["K", "9d", 0.5119, 0, 0], ["K", "9e", 0.537, 0, 0.5], ["Sr", "3b", 0, 0, 0.5], ["Lu", "6c", 0, 0, 0.2747], ["B", "9d", 0.2516, 0, 0], ["B", "18f", 0.0799, 0.5324, 0.2816], ["B", "18f", 0.0978, 0.2266, 0.1343], ["O", "18f", 0.0031, 0.1871, 0.0781], ["O", "18f", 0.0064, 0.5298, 0.2134], ["O", "18f", 0.0361, 0.4388, 0.3392], ["O", "18f", 0.042, 0.8983, 0.6229], ["O", "18f", 0.0608, 0.8987, 0.2007]], "relaxed_in": "r²SCAN", "starting_structure": "a measured one from the Crystallography Open Database"}, "ground_state": {"method": "r²SCAN", "program": "dft", "energy_above_hull_meV_per_atom": 0, "band_gap_eV": 4.93, "magnetic_order": "none"}, "notes_on_the_results": {"notes": ["With 2% less and more volume (steps of 0.02 in ln V), and the shape and atoms relaxed, the pressure changes by +1.10 and −1.00 GPa, which is a bulk modulus of 52.7 GPa. Each 1% of volume changes a by 0.38% and c by 0.25%.", "The r²SCAN gap changes by +14 meV when squeezed and by −12 meV when stretched, so dE/d ln V is −0.65 eV and dE/dP is 12.3 meV per GPa.", "The least direct gap changes by +13 meV when squeezed and by −10 meV when stretched, so its dE/d ln V is −0.57 eV and its dE/dP is 10.9 meV per GPa.", "A slope of under 1 eV in the volume is within the method's error, so even its sign is unsure."]}, "run_times": {"this_property": ["r²SCAN relaxation in a fixed cell, 7 runs (55 atoms, 54 k-points): from 34 s to 77 s (both of those: 3 steps) on 16 vCPUs, summing to 6.2 min.", "r²SCAN single point with band energies, 3 runs (55 atoms, 3×3×3 k-mesh): from 13 s (bands at 9 k-points) to 16 s (bands at 10 k-points) on 16 vCPUs (AMD EPYC), summing to 43 s.", "Together these used 1.9 vCPU-hours."]}}